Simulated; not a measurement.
{"formula": "SrCO3", "space_group": "Pmmn", "property": "Seebeck coefficient against doping and temperature", "of": {"carriers": "holes"}, "method": {"name": "Boltzmann equation at a constant relaxation time, on HSE06's bands with spin–orbit coupling, as our own script fitted them to its levels and r²SCAN's", "program": "The DFT code and BoltzTraP2 26.3.1", "known_error": "In our only tests with gaps over 1 eV in r²SCAN, on three oxides and TiCoSb, whose gaps reach 2.2 eV, it fell short of all 14 measured coefficients, typically by a third."}, "notes": ["BoltzTraP2 interpolated the bands from 329 k-points that symmetry leaves distinct, and misses further points near the edges by about 1 meV.", "Each mass is that of one parabolic band with as many holes and the same conductivity or Seebeck coefficient.", "While one sign of carrier conducts, the coefficient depends on how the relaxation time changes with energy, and not on its length. The second set of values has scattering in proportion to the density of states, which in doped crystals missed measurements by more, nearly always falling short, and sometimes had the wrong sign.", "Doping only moves the Fermi level in the static crystal's bands, which is crude at 10²¹ per cm³. Phonon drag and polarons are left out, and whether the crystal can be so doped or so heated isn't calculated.", "The remaining notes are on the crystal's structure and ground state.", "The gap in r²SCAN is typically 20 to 30% too narrow, by our tests."], "caution": "Some of these results are doubtful; see the notes after them.", "values": {"net_doping_per_cm3": [1e+18, 1e+19, 1e+20, 1e+21], "seebeck_coefficient_microvolt_per_K": {"300 K": [621, 424, 233, 87], "600 K": [721, 523, 327, 150], "900 K": [775, 576, 379, 191]}, "seebeck_coefficient_with_scattering_by_density_of_states_microvolt_per_K": {"300 K": [560, 363, 177, 46], "600 K": [656, 458, 264, 97], "900 K": [712, 514, 318, 136]}, "seebeck_coefficient_by_axis_microvolt_per_K": {"a": {"300 K": [601, 403, 211, 61], "600 K": [682, 484, 288, 106], "900 K": [727, 529, 331, 141]}, "b": {"300 K": [618, 420, 230, 84], "600 K": [715, 517, 321, 143], "900 K": [764, 566, 369, 179]}, "c": {"300 K": [625, 428, 237, 91], "600 K": [727, 529, 334, 156], "900 K": [784, 586, 388, 200]}}, "conductivity_over_relaxation_time_1e18_per_ohm_m_s": {"300 K": [0.016, 0.16, 1.6, 15], "600 K": [0.015, 0.15, 1.5, 14], "900 K": [0.014, 0.14, 1.4, 13]}, "conductivity_over_relaxation_time_by_axis_1e18_per_ohm_m_s": {"a": {"300 K": [0.0021, 0.021, 0.2, 1.4], "600 K": [0.0015, 0.015, 0.15, 1.1], "900 K": [0.0011, 0.011, 0.11, 0.9]}, "b": {"300 K": [0.02, 0.2, 2.0, 18], "600 K": [0.018, 0.18, 1.8, 17], "900 K": [0.016, 0.16, 1.6, 15]}, "c": {"300 K": [0.026, 0.26, 2.6, 25], "600 K": [0.025, 0.25, 2.5, 25], "900 K": [0.024, 0.24, 2.4, 23]}}, "fermi_level_below_the_valence_band_top_eV": {"300 K": [-0.12, -0.06, 0.01, 0.12], "600 K": [-0.3, -0.18, -0.06, 0.1], "900 K": [-0.51, -0.33, -0.14, 0.06]}, "conductivity_mass_in_electron_masses": {"300 K": [1.8, 1.8, 1.8, 1.9], "600 K": [1.9, 1.9, 1.9, 2.0], "900 K": [2.1, 2.1, 2.1, 2.2]}, "seebeck_mass_in_electron_masses": {"300 K": [2.7, 2.7, 2.7, 3.1], "600 K": [2.9, 2.9, 2.9, 3.0], "900 K": [2.9, 2.9, 2.9, 3.0]}, "highest_power_factor_over_relaxation_time_1e10_W_per_m_K2_s": {"300 K": 12, "600 K": 32, "900 K": 47}, "doping_at_that_power_factor_per_cm3": {"300 K": 7e+20, "600 K": 1e+21, "900 K": 1e+21}, "seebeck_coefficient_at_that_power_factor_microvolt_per_K": {"300 K": 107, "600 K": 150, "900 K": 191}, "gap_of_these_bands_eV": 6.59}, "structure": {"origin_choice": 2, "cell": {"a": 5.014, "b": 5.212, "c": 4.449}, "sites": [["Sr", "2a", 0.25, 0.25, 0.1191], ["C", "2b", 0.25, 0.75, 0.4941], ["O", "2b", 0.25, 0.75, 0.2034], ["O", "4e", 0.25, 0.5356, 0.6361]], "relaxed_in": "r²SCAN", "starting_structure": "a calculated one from the Open Quantum Materials Database"}, "ground_state": {"method": "r²SCAN", "program": "dft", "energy_above_hull_meV_per_atom": 91, "magnetic_order": "none"}, "notes_on_the_results": {"notes": ["The bands are r²SCAN's, corrected by a fit to HSE06's own levels at 61 k-points. Near the edges the fit misses a point that is left out of it by about 3 meV, on average.", "The bands have a gap of 6.59 eV, against a gap of 5.32 eV in r²SCAN with spin–orbit coupling.", "Within 0.3 eV of their top, the valence bands have maxima at the zone-boundary point k = (0, 0, 0.5) (one valley) and at the zone-boundary point k = (0.5, 0, 0.5) (one valley, 0.10 eV lower). Here k is in the reciprocal axes of the conventional cell. Valleys with a barrier of under 15 meV between them count as one.", "The values without an axis are for grains of all orientations side by side. It can conduct under 5% as well along a as it does at best, so the coefficient there is of little use.", "The highest power factor is sought among the dopings of 10¹⁷ to 10²¹ per cm³ that give the coefficient the carriers' own sign, and leave the Fermi level within 0.5 eV of the gap. At 600 and 900 K it is still rising at one of those limits.", "The remaining notes are on the crystal's structure and ground state.", "The crystal lies 91 meV per atom above another structure of this formula, a measured one (COD 9008198) in space group Pnma."]}, "run_times": {"this_property": ["r²SCAN+SOC single point with band energies, 6 runs (10 atoms, 96 k-points): from 6 s (bands at 11 k-points) to 16 s (bands at 124 k-points) on 16 vCPUs (AMD EPYC), summing to 63 s.", "r²SCAN+SOC single point with band energies (10 atoms, 96 k-points, bands at 8 k-points): 13 s on 4 vCPUs (AMD EPYC).", "Gaussian-process model of a hybrid's correction to the bands, 3 runs: 1 s each on 4 vCPUs (AMD EPYC), summing to 3 s.", "HSE06+SOC single point with band energies, 2 runs (10 atoms, 54 k-points, light settings): 34 s (bands at 25 k-points) and 39 s (bands at 20 k-points) on 16 vCPUs (AMD EPYC).", "BoltzTraP2, band interpolation and Boltzmann transport (10 atoms, 8 bands, 329 irreducible k-points): 10 s on 4 vCPUs (AMD EPYC).", "BoltzTraP2, band interpolation and search for valleys (10 atoms, 8 bands, 329 irreducible k-points): 5 s on 4 vCPUs (AMD EPYC).", "Together these used 38 vCPU-minutes."]}}